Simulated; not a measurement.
{"formula": "Rb2CuBr4", "space_group": "P4/mmm", "property": "band gap", "method": {"name": "HSE06, without phonons or spin–orbit coupling", "program": "dft", "known_error": "In our tests on 44 magnetic insulators of 3d metals, HSE06 missed the measured gap, mostly an edge of absorption, by 0.7 eV on average, and was usually too wide."}, "notes": ["Whether the gap is direct is judged in the zone of the magnetic cell, which is twice as large as the crystal's primitive cell and folds its bands.", "The remaining notes are on the crystal's structure and ground state.", "r²SCAN+rVV10 can choose the wrong magnetic order, or give one to a crystal that really has none."], "values": {"band_gap_eV": 2.22, "gap_type": "indirect", "least_direct_gap_eV": 2.27, "sizes_of_the_largest_moments_within_atomic_spheres_μB": {"Cu": 0.54}}, "structure": {"cell": {"a": 7.549, "c": 4.425}, "sites": [["Rb", "2e", 0, 0.5, 0.5], ["Cu", "1a", 0, 0, 0], ["Br", "4j", 0.2275, 0.2275, 0]], "relaxed_in": "r²SCAN+rVV10", "starting_structure": "a calculated one, made by putting other elements into a structure from the Materials Project or the Crystallography Open Database and relaxing it with the learned potential PET-OMat"}, "ground_state": {"method": "r²SCAN+rVV10", "program": "dft", "energy_above_hull_meV_per_atom": 25, "band_gap_eV": 0.97, "magnetic_order": "antiferromagnetic"}, "notes_on_the_results": {"notes": ["The remaining notes are on the crystal's structure and ground state.", "Another structure of this formula, one built by analogy in space group Cmce, lies 18 meV per atom below the crystal."]}, "run_times": {"this_property": ["HSE06 single point with band energies (14 atoms, 3×3×3 k-mesh, bands at 5 k-points, spin-polarised): 34 s on 16 vCPUs (AMD EPYC)."]}}